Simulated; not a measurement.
{"what": "Modifying a surface, as before an etch: added HF, on bare bixbyite Y₂O₃(111)", "coverage": "3 HF molecules in the cell, which is 1.5 per nm², or 3 for each (1×1) cell of the unreconstructed face", "series": "The coverage changes, through 1, 3, 6, 9, 12 and 18 in the cell.", "method": "Plane-wave PAW DFT in our DFT code, with a smooth cutoff centred on 570 eV, a Γ-centred 2×2 mesh, a dipole correction, and Gaussian smearing of 0.02 eV, extrapolated to zero. Slabs and gases were relaxed in r²SCAN+rVV10. RPBE, rev-vdW-DF2 and HSE06 are single points on the r²SCAN+rVV10 structures and lattice, and of those only rev-vdW-DF2 has dispersion. The cell keeps the untreated lattice, so a modified layer can be strained. Energies have no zero-point, thermal or spin–orbit terms, and none is a barrier. Each slab's energy had a search for lower electronic states, spin-polarised ones included (a lighter one in HSE06). Each gas is the lowest of a few shapes, in each functional's own lowest spin, which needn't be the measured ground state.", "starting_surface": "Y₄₈O₇₂, over 194.0 Å². The slab was cut from the bulk crystal, with 3 trilayers, of which the lowest is held. Its back is bare and relaxed.", "search": "Basin hopping with short anneals, on the learned potentials PET-MAD-XS and PET-MAD-S (1.6), which have no spin, tried 6,279 structures, with the added atoms on the surface, in its bonds and beneath it. From the lowest, 200 more were tried on another learned potential. The lowest structures with other added elements were also tried here, first on a learned potential. The surface's own atoms could move, but none was added or lost. A structure didn't count if a molecule had come off (but for a hydride that hydrogen bonds hold), if two like added atoms had bonded, if one lay among the held atoms, or if it stood over 6 Å above the starting top. DFT calculated 17 of them and relaxed 15, with PET-MAD-S choosing the optimiser's steps. The lowest in this cell needn't be the real surface's form, nor one that it can reach.", "known_errors": "This surface's values haven't been checked against measurements. On elemental metals, r²SCAN+rVV10 overbound 14 measured adatoms by a mean 12% of their bonds (0.41 eV), and RPBE erred by 5%. Against nine measured enthalpies of reactions among main-group gases, the bare electronic energies were off by a mean 2% (0.16 eV) in r²SCAN+rVV10, 8% in RPBE, 5% in rev-vdW-DF2 and 2% in HSE06. Against four of tungsten's fluorides, which also lack spin–orbit coupling, r²SCAN+rVV10 overbound by a mean 7% (0.9 eV). Removal energies haven't been checked against measurements, and aren't etch rates. They can jump by several eV between coverages, with how well the hole heals. Of about 1,600 whose remaining atoms another calculation also reached, a fifth were over 10% lower with the rest in its lowest known form. RPBE's removal energies can be far below the others'. In one test each on Si, TiN and HfO₂, relaxing the slabs in RPBE at its own volume raised them by 1, 5 and 19% (up to 0.65 eV), which closed under a fifth of that difference. A second search, twice as hard and from another seed, ended over 0.05 eV a cell above or below the first in 3 of 78 plain overlayers, and in 33 of 76 rebuilt layers. Those 33 differed by a median 3% of the mean reaction energy (0.04 eV), and four by over 10%. On the same structures and one k-point, VASP differed from our DFT code by a mean 0.7% in both 173 reaction energies (0.01 eV) and 100 removal energies (0.03 eV).", "lowest_structure_in_r²SCAN+rVV10": "The added atoms lie on the surface, and break none of its back bonds. Still whole: 0 of the 3 HF.", "reaction_energies_eV (negative is downhill)": [{"reaction": "HF(g) → HF(surface, split or whole)", "mean_from_the_starting_surface": {"r²SCAN+rVV10": -2.98, "RPBE": -2.41, "rev-vdW-DF2": -2.74, "HSE06": -2.71}, "methods_on_its_sign": "they agree", "mean_from_1_to_3_in_the_cell": {"r²SCAN+rVV10": -2.93, "RPBE": -2.38, "rev-vdW-DF2": -2.69, "HSE06": -2.67}}], "taking_off_an_atom": {"about": "The energy to take one atom of the surface into the gas, alone or with ligands from within 5 Å. PET-MAD-S ranked up to 12 unlike atoms that have enough within that reach, mostly with only their own and the nearest others, and DFT relaxed what the easiest of those left behind. That had no further search, so each value is an upper bound on its reaction's energy in this cell. A lone atom was taken from a modified site. Bonds and moves are net changes, since a like atom can drop into the hole. Only these products were tried.", "from_this_surface": [{"leaves_as": "H₂O(g)", "its_unpaired_electrons_in_r²SCAN+rVV10": 0, "energy_eV": {"r²SCAN+rVV10": 3.38, "RPBE": 2.62, "rev-vdW-DF2": 3.11, "HSE06": 3.09}, "methods_on_the_sign": "they agree", "bonds_cut": {"Y–O": 3, "O–H": 1}, "its_ligands": "It had 1 of its 2 ligands, and took 1 from other atoms.", "atoms_tried": 3, "largest_move_of_the_rest_Å": 0.23}]}, "the_modified_layer": {"about": "All in r²SCAN+rVV10, as means over each group. For the surface's own atoms, two numbers are the values before and after the modification. Bonds are judged by distance. A back bond joins two of the starting surface's atoms, other than H and terminal groups, and counts as broken once it's 25% longer or another atom has gone into it. ICOHP (more negative for a stronger covalent bond, and not a bond energy) and the bond order ICOBI come from our DFT code's own, still provisional projection, and compare only between bonds of the same elements. Bader's charges are left out where their basins are in doubt. Löwdin's depend on the projection, and show only trends. An H on an anion can lie near enough to Y to count as bonded to it, here and in the removals, which is only a contact.", "added_atoms": [{"atoms": "3 F, bonded to 2 Y", "height_over_those_Å": 1.13, "Bader_charge_e": -0.86, "Löwdin_charge_e": -0.56, "F–Y": {"length_Å": 2.366, "range_Å": [2.32, 2.41], "ICOHP_eV": -2.7, "ICOBI": 0.3}}, {"atoms": "3 H, bonded to 1 O", "height_over_those_Å": 0.94, "Bader_charge_e": 0.56, "Löwdin_charge_e": 0.4, "H–O": {"length_Å": 0.961, "ICOHP_eV": -9.36, "ICOBI": 0.82}}], "lowest_and_highest_added_atom_over_the_starting_top_Å": [0.27, 1.16], "mean_distance_to_the_nearest_like_added_atom_Å": {"F": 6.92, "H": 3.56}, "the_surface's_atoms": [{"atoms": "3 O, bonded to 1 H of the added atoms", "rise_Å": 0.22, "Bader_charge_e": [-1.44, -1.36], "change_of_Löwdin_charge_e": -0.02, "back_bonds_an_atom": {"before": 3.0, "kept": 3.0}, "kept_back_bonds": {"to": "Y", "length_Å": [2.198, 2.442], "ICOHP_eV": [-4.43, -2.54], "ICOBI": [0.621, 0.311]}}, {"atoms": "6 Y, bonded to 1 F of the added atoms", "rise_Å": 0.12, "Bader_charge_e": [2.19, 2.25], "change_of_Löwdin_charge_e": 0.07, "back_bonds_an_atom": {"before": 5.0, "kept": 5.0}, "kept_back_bonds": {"to": "O", "length_Å": [2.235, 2.288], "ICOHP_eV": [-4.04, -3.6], "ICOBI": [0.553, 0.48]}}], "broken_back_bonds_in_the_cell": 0}, "levels_eV": {"about": "The edges are the highest filled and lowest empty levels on the mesh, from the vacuum over the top face. The whole slab's are often states of its untreated back, so the upper half's take only levels with a third or more of their weight above about the starting slab's middle, and can jump by 1 eV or more as a level crosses that share. They are a thin slab's, which may be surface states, and aren't the bulk's ionisation energy or electron affinity.", "edges": {"r²SCAN+rVV10": {"before": {"whole_slab": [-5.7, -2.19], "upper_half": [-5.7, -2.19]}, "after": {"whole_slab": [-5.36, -1.81], "upper_half": [-5.63, -1.34]}}, "HSE06": {"before": {"whole_slab": [-6.37, -1.99], "upper_half": [-6.37, -1.99]}, "after": {"whole_slab": [-6.03, -1.63], "upper_half": [-6.32, -1.24]}}}, "rise_of_the_vacuum_level_over_the_held_atoms'_potential": {"r²SCAN+rVV10": -0.34, "RPBE": -0.3, "rev-vdW-DF2": -0.34, "HSE06": -0.33}}, "other_structures": {"others_that_r²SCAN+rVV10_relaxed_to_within_0.01_to_0.2_eV_a_cell": 7, "some_with_other_sites_or_bonds (which needn't be the next lowest)": [{"r²SCAN+rVV10_energy_above_this_one_eV_a_cell": 0.01, "added_atoms": "3 H bonded to 1 O; 2 F bonded to 2 Y; 1 F bonded to 3 Y. Broken bonds of the surface's own: 2. New ones: 1."}]}, "structure": {"about": "Relaxed in r²SCAN+rVV10, in Cartesian Å, and without its 62 deepest atoms.", "cell": [[14.966, 0.0, 0.0], [-7.483, 12.961, 0.0], [0.0, 0.0, 28.0]], "added": ["H -5.60 12.15 11.20", "H -0.25 2.04 11.20", "H 5.84 11.73 11.20", "F 1.98 5.16 10.31", "F 2.02 12.09 10.31", "F -4.00 8.67 10.31"], "others": ["O -5.70 11.98 10.26", "O -0.04 2.03 10.26", "O 5.74 11.91 10.26", "O 7.29 8.66 9.78", "O 11.34 2.31 9.78", "O 3.81 1.98 9.78", "O 5.70 5.48 9.56", "O 7.36 2.20 9.56", "O 9.38 5.27 9.56", "O 4.02 8.54 9.55", "O -2.10 5.20 9.55", "O -1.93 12.18 9.55", "Y 11.30 0.15 9.26", "Y 1.96 3.09 9.26", "Y 9.18 9.71 9.26", "Y 7.62 6.57 9.18", "Y 9.36 3.07 9.18", "Y 5.46 3.32 9.18", "Y 3.65 6.41 9.10", "Y 0.10 12.92 9.10", "Y -3.76 6.59 9.10", "Y 7.48 12.96 8.99", "Y 5.62 9.85 8.93", "Y -1.77 3.16 8.93", "Y -3.86 12.91 8.92", "Y 2.19 9.61 8.83", "Y -1.94 10.05 8.83", "Y -0.26 6.25 8.83", "O 1.62 7.43 8.58", "O 0.23 10.65 8.58", "O -1.86 7.84 8.58", "O 9.45 7.83 8.25", "O 9.54 0.86 8.25", "O 3.45 4.27 8.25", "O 0.26 4.12 8.24", "O 3.78 11.12 8.24", "O -4.05 10.67 8.24", "O 13.18 0.88 8.05", "O 7.61 10.98 8.05", "O 1.65 1.10 8.05", "O 7.37 6.33 7.02", "O 5.79 3.22 7.02", "O 9.28 3.41 7.02", "O 3.94 6.71 6.86", "O 7.18 0.05 6.86", "O 11.32 6.19 6.86", "O 5.49 9.45 6.70", "O 12.92 3.47 6.70", "O 4.03 0.03 6.70", "O 2.02 9.49 6.62", "O -1.75 9.96 6.62", "O -0.27 6.46 6.62", "Y 0.27 10.92 6.23", "Y 1.83 7.26 6.23", "Y -2.12 7.74 6.23", "Y 9.38 7.28 6.16", "Y 9.10 1.19 6.16", "Y 3.96 4.48 6.16"]}, "run_times": ["r²SCAN+rVV10 relaxation of the starting surface in our DFT code, with other functionals' single points (120 atoms): 1,367 s on 16 vCPUs (Intel Xeon).", "r²SCAN+rVV10 relaxations of a gas in our DFT code, with other functionals' single points, 2 runs (2 to 3 atoms): 800 to 1,851 s each on 8 vCPUs (AMD EPYC).", "relaxations with the treatment undone, on the learned potential PET-MAD-S (1.6): 185 s on 16 vCPUs (Intel Xeon).", "HSE06 single points in our DFT code, from r²SCAN+rVV10's states (120 atoms): 60 s on one H200.", "basin hopping on the learned potentials PET-MAD-XS and PET-MAD-S (1.6), 2 runs (126 atoms): 1,784 to 2,098 s each on 16 vCPUs (AMD EPYC, Intel Xeon).", "random changes to structures, with no calculation: 8 s on 4 vCPUs (Intel Xeon).", "relaxations with a learned potential, and not DFT, 2 runs (126 atoms): 2 to 29 s each on one shared H100.", "r²SCAN+rVV10 relaxations of a coverage's candidates in our DFT code, with other functionals' single points (126 atoms): 6,494 s on 16 vCPUs (Intel Xeon).", "r²SCAN+rVV10 relaxations of the surfaces that products leave behind, in our DFT code, with other functionals' single points (123 atoms): 1,703 s on 16 vCPUs (Intel Xeon).", "HSE06 single points in our DFT code, from r²SCAN+rVV10's states (126 atoms): 9,675 s on 32 vCPUs (Intel Xeon)."]}